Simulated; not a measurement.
{"formula": "Fe2CoAl2B2", "space_group": "Cmmm", "property": "relaxed structure and formation energy", "method": {"name": "r²SCAN", "program": "dft", "known_error": "On magnetic metals in our tests, it missed measured formation enthalpies by 0.08 eV per atom and volumes by 2% on average. Its competing phases and elements may have used any of our builds. Put on one zero, their energies agreed within 0.13 meV per atom in nine of ten, but about one magnetic run in fifty ended in another state."}, "notes": ["A learned potential took the relaxation's first steps, and DFT finished it. No distortion of lower symmetry was looked for, except any that an order of spins or orbitals brings, so the crystal may be unstable against one.", "The hull is built from a list of measured and predicted phases of these elements, in the same method. Most of those were relaxed by a learned potential and then loosely by DFT, which in a few left the potential's cell as it was.", "In our tests the cohesive energies of 22 transition metals missed by 0.4 eV per atom on average, and a compound carries its elements' errors in proportion.", "The states at the Fermi level are averaged over about 0.1 eV.", "Our list of phases has no other structure of this formula, so none was compared.", "r²SCAN puts the magnetic metals Cr, Fe and Co too low in energy beside many of their compounds, so one that has been made can seem unstable, most of all where that element is among its competing phases. In our tests, the formation energies of CoSb, Co₂P, Zr₂Co, HfCo₂, FeGe, FeSi and Cr₃Si lay about 0.1 to 0.2 eV per atom above measured ones, but those of Pt's alloys with Cr or Fe (CrPt₃, FePt, FePt₃ and Fe₃Pt) lay about as far below.", "r²SCAN can give a metal moments that are too large, or that the real one lacks, and can choose the wrong order."], "caution": "Some of these results are doubtful; see the notes after them.", "values": {"formation_energy_eV_per_atom": -0.376, "energy_above_hull_meV_per_atom": 6, "cohesive_energy_eV_per_atom": 5.18, "band_gap_eV": 0.0, "states_at_fermi_level_per_eV_per_atom": 0.27, "unenhanced_sommerfeld_coefficient_mJ_per_K2_per_mol_of_atoms": 0.64, "density_g_per_cm3": 5.94, "volume_Å3_per_atom": 9.84, "magnetic_order": "antiferromagnetic", "kind_of_order_is_decided_in_this_method": false, "net_moment_μB_per_formula_unit": 0.0, "dimensions_of_bonding": 3, "is_polar": false, "nearest_neighbours_Å": {"B–B": 1.76, "Fe–B": 2.12, "Al–B": 2.31, "Co–Al": 2.46}, "neighbours": {"Fe": "6 B (4 at 2.12 and 2 at 2.15 Å), 4 Al at 2.63 Å and 6 Fe (2 at 2.67, 2 at 2.83 and 2 at 2.91 Å)", "Co": "8 Al at 2.46 Å and 4 Co (2 at 2.83 and 2 at 2.91 Å)", "Al": "1 B at 2.31 Å, 4 Co at 2.46 Å, 4 Fe at 2.63 Å and 5 Al (1 at 2.76, 2 at 2.83 and 2 at 2.91 Å)", "B": "2 B at 1.76 Å (112° apart), 6 Fe (4 at 2.12 and 2 at 2.15 Å) and 1 Al at 2.31 Å"}, "shortest_distances_of_other_pairs_Å": {"Fe–Co": 3.06}, "lowest_mixture_of_other_formulas": [{"formula": "Fe2AlB2", "space_group": "Pbam", "share_of_atoms": 0.714, "formation_energy_eV_per_atom": -0.319, "structure_is_from": "our own calculations"}, {"formula": "CoAl", "space_group": "Pm-3m", "share_of_atoms": 0.286, "formation_energy_eV_per_atom": -0.537, "structure_is_from": "the Materials Project"}], "energy_above_that_mixture_meV_per_atom": 6}, "structure": {"cell": {"a": 2.911, "b": 16.719, "c": 2.829}, "sites": [["Fe", "4i", 0, 0.183, 0], ["Co", "2a", 0, 0, 0], ["Al", "4j", 0, 0.4173, 0.5], ["B", "4j", 0, 0.2795, 0.5]], "relaxed_in": "r²SCAN", "before_relaxation": {"source": "a calculated one, made by putting other elements into a structure from the Materials Project or the Crystallography Open Database and relaxing it with the learned potential PET-OMat", "space_group": "Cmmm", "cell": {"a": 2.883, "b": 16.805, "c": 2.832}, "sites": [["Fe", "4i", 0, 0.1827, 0], ["Co", "2a", 0, 0, 0], ["Al", "4j", 0, 0.416, 0.5], ["B", "4j", 0, 0.2797, 0.5]]}}, "notes_on_the_results": {"notes": ["The formation energy is relative to ferromagnetic bcc Fe, ferromagnetic fcc Co (lower in r²SCAN than its usual form), fcc Al and α-rhombohedral B.", "The magnetic order is undecided, since the lowest states are too close to rank with confidence.", "Its electrons could fill whole bands, but these overlap the next by at least 0.76 eV."]}, "run_times": {"relaxation_and_ground_state": ["r²SCAN single point, 19 runs: from 6 s (7 atoms, 120 k-points, spin-polarised) to 34 s (14 atoms, 800 k-points, spin-polarised) on 4 vCPUs, summing to 4.2 min.", "r²SCAN single point, 4 runs (spin-polarised): from 6 s (14 atoms, 384 k-points, light settings) to 16 s (14 atoms, 400 k-points, light settings) on 16 vCPUs, summing to 35 s.", "r²SCAN relaxation, 2 runs (spin-polarised, 7 steps): 12 s (7 atoms, 640 k-points) and 18 s (14 atoms, 320 k-points) on 16 vCPUs (AMD EPYC).", "r²SCAN relaxation (14 atoms, 320 k-points, spin-polarised, 6 steps): 25 s on 4 vCPUs (AMD EPYC 9R45).", "r²SCAN single point, 3 runs (spin-polarised, light settings): from 96 s (7 atoms, 630 k-points) to 2.1 min (14 atoms, 360 k-points) on 4 vCPUs, summing to 5.4 min.", "r²SCAN single point, 3 runs (14 atoms, spin-polarised, light settings): from 24 s (400 k-points) to 67 s (360 k-points) on 16 vCPUs (AMD EPYC), summing to 2.6 min.", "r²SCAN single point (14 atoms, 400 k-points, spin-polarised, light settings): 9 s on one H100 GPU.", "r²SCAN single point with band energies, 5 runs (14 atoms, 800 k-points, spin-polarised): from 39 s (bands at 24 k-points) to 68 s (bands at 472 k-points) on 4 vCPUs (Intel Xeon 6975P-C), summing to 4.5 min.", "Together these used 1.9 vCPU-hours and 9 s of an H100."]}}